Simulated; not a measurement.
{"formula": "BiTi8O7", "space_group": "Cmmm", "property": "a calculation that gave no result", "of": {"calculation": "magnetocrystalline anisotropy", "settings": {"functional": "r2SCAN", "self-consistent": false}}, "method": {"name": "magnetocrystalline anisotropy, for the crystal as relaxed in r²SCAN", "program": "dft"}, "notes": ["The remaining notes are on the crystal's structure and ground state.", "Without a U, r²SCAN can turn an insulating oxide or halide with moments into a metal."], "caution": "The crystal's structure or ground state is in some doubt; see the notes after the results.", "structure": {"cell": {"a": 7.791, "b": 16.872, "c": 3.02}, "sites": [["Bi", "2a", 0, 0, 0], ["Ti", "4h", 0.328, 0, 0.5], ["Ti", "4j", 0, 0.2957, 0.5], ["Ti", "8p", 0.1841, 0.1713, 0], ["O", "2b", 0.5, 0, 0], ["O", "4j", 0, 0.1778, 0.5], ["O", "8q", 0.1777, 0.3795, 0.5]], "relaxed_in": "r²SCAN", "starting_structure": "a calculated one from the Materials Project"}, "ground_state": {"method": "r²SCAN", "program": "dft", "energy_above_hull_meV_per_atom": 29, "magnetic_order": "ferromagnetic", "kind_of_order_is_decided_in_this_method": false}, "notes_on_the_results": {"notes": ["The anisotropy is not settled, since the spins' response to spin–orbit coupling could not be solved.", "The remaining notes are on the crystal's structure and ground state.", "The magnetic order is undecided, since the lowest states are too close to rank with confidence. DFT often gives a metal weak moments that the real one lacks, so this one's may not be real."]}, "run_times": {"this_calculation": ["r²SCAN single point with force-theorem magnetic anisotropy, stopped by an error (16 atoms, 256 k-points, spin-polarised): 1.7 min on 16 vCPUs (AMD EPYC)."]}}